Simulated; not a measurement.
{"formula": "CuAlCOCl4", "space_group": "P-1", "property": "effective masses", "method": {"name": "r²SCAN+rVV10 without spin–orbit coupling or phonons, as the bare bands' conductivity masses, averaged over each edge's carriers at 300 K", "program": "The DFT code and BoltzTraP2 26.3.1"}, "notes": ["A carrier's mass is the harmonic mean over directions.", "The distance to the next band is the least at one k-point, among the states within 0.1 eV of the edge.", "A density-of-states mass gives the effective density of states at 300 K, and can lie under the conductivity mass where a band isn't parabolic.", "Coordinates of k are in the reciprocal axes of the conventional cell.", "The remaining notes are on the crystal's structure and ground state.", "r²SCAN binds monovalent Cu in halides too weakly against divalent Cu and the metal, by 0.3 to 0.5 eV for each Cu atom in our tests against measurement. So it makes the real CuCl, CuBr and CuI unstable, and halides with less Cu too stable.", "r²SCAN+rVV10 puts Cu's and Ag's filled d levels too high, so such a compound's gap is typically 1 to 2 eV too narrow, and can close."], "caution": "Some of these results are doubtful; see the notes after them.", "values": {"electron_mass_mₑ": 18, "electron_masses_by_direction_mₑ": {"at 19° from the normal to the bc plane": 14, "at 5° from [01−1]": 18, "at 20° from [111]": 24}, "electron_density_of_states_mass_mₑ": 16, "effective_density_of_conduction_states_at_300_K_per_cm3": 1.6e+21, "conduction_bottom_at": "near k = (0.17, 0.14, −0.24)", "distance_to_the_next_conduction_band_eV": 0.0, "hole_mass_mₑ": 22, "hole_masses_by_direction_mₑ": {"at 21° from [1−10]": 15, "at 18° from c": 20, "at 5° from [110]": 46}, "hole_density_of_states_mass_mₑ": 16, "effective_density_of_valence_states_at_300_K_per_cm3": 1.7e+21, "valence_top_at": "zone-boundary point k = (0.5, 0, 0)", "distance_to_the_next_valence_band_eV": 0.0}, "structure": {"cell": {"a": 6.889, "b": 6.664, "c": 8.443, "alpha": 69.93, "beta": 84.7, "gamma": 86.1}, "sites": [["Cu", "2i", 0.2421, 0.0266, 0.2256], ["Al", "2i", 0.2497, 0.214, 0.7612], ["C", "2i", 0.2639, 0.294, 0.2265], ["O", "2i", 0.2859, 0.4562, 0.2359], ["Cl", "2i", 0.0195, 0.1814, 0.6139], ["Cl", "2i", 0.211, 0.4964, 0.8212], ["Cl", "2i", 0.2569, 0.9266, 0.9846], ["Cl", "2i", 0.4824, 0.7912, 0.3926]], "relaxed_in": "r²SCAN+rVV10", "starting_structure": "a calculated one from the Materials Cloud three-dimensional crystals database, as copied in the data set Massive Atomic Diversity"}, "ground_state": {"method": "r²SCAN+rVV10", "program": "dft", "energy_above_hull_meV_per_atom": 134, "magnetic_order": "none"}, "notes_on_the_results": {"notes": ["HSE06 puts the conduction bottom at zone-boundary point k = (0, 0.5, 0), so the electrons' masses may differ from these.", "The remaining notes are on the crystal's structure and ground state.", "The crystal's relaxation moved far from the starting structure."], "on_the_method": {"known_error": "We have no test on bands as narrow as its electrons' and holes', whose masses depend strongly on the functional, and whose real carriers often hop as small polarons."}}, "run_times": {"this_property": ["r²SCAN+rVV10 single point with band energies, 6 runs (16 atoms, 32 k-points): from 8 s (bands at 2 k-points) to 25 s (bands at 320 k-points) on 16 vCPUs (AMD EPYC), summing to 1.7 min.", "BoltzTraP2, band interpolation and Boltzmann transport (16 atoms, 10 bands, 406 irreducible k-points): 10 s on 4 vCPUs (AMD EPYC).", "Together these used 28 vCPU-minutes."]}}